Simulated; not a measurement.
{"series": "XPS lines: C in place of O at the interface, for monoclinic HfO₂ between electrodes, by the electrode", "what_changes": "the electrode. The atom with the hole differs too, as each member says", "about": "These values are gathered from the members' own records, and the series may have further members that aren't given here. A pair of members is compared in the methods that have both. The methods disagree on it if two put it in opposite orders, each by more than any stated margin, and it's otherwise too close to tell if one is within that margin. Signs are counted likewise. A percentage is null where the mean size is within the margin. Agreement between methods doesn't show that they're right.", "quantities": [{"quantity": "the added atom's C 1s binding energy from the Fermi level, in eV", "methods_and_checks": ["XPS binding energies by ΔSCF in VASP 6.6.1, with plane waves to 420 eV and PAW potentials, in the meta-GGA r²SCAN, the meta-GGA LAK and the GGA PBEsol, each self-consistent. A binding energy is the total energy with one core electron taken from one atom, less the ground state's, with the atoms held. The valence electrons relax about the hole. The hole is spherical and has no spin, and the other core electrons are frozen, so there are no multiplets, spin–orbit splittings, satellites or widths. The structures were relaxed beforehand in our DFT code's r²SCAN. The runs have the one k-point (¼, ¼, 0), 0.2 eV of Gaussian smearing and no spin. The electron goes to the Fermi level, so the cell stays neutral. The hole's periodic images are removed by this study's own model of a Gaussian charge between grounded plates, with the oxide's calculated optical permittivity. The metal's electrons screen the hole, partly on its own atom, whose gain is counted in the bands within about 1 eV of the Fermi level. Holes are made only in the metal and within about 5.5 Å of it, since in so small a cell a further one and its images can pull the oxide's conduction band down to the Fermi level. The defect has the lowest form that a search found near its site, from starts that were built by rule or proposed by learned potentials. It's named as it was built, and its bonds show what it became. Only a few of the added and near atoms have a hole. Most near ones were picked for a bond to an added atom or for the largest change of their potential in our DFT code, so they aren't typical. The Fermi level sets its charge. Its own images are removed by that model too, with the static permittivity and a charge that is fitted to the far atoms' levels. Each binding energy is calculated as a difference from the same line in a gas, and put on an absolute scale by the measured C 1s at 290.91 eV in CH₄ (as given in Huang, J. Chem. Theory Comput., 20, 7990, 2024). A shift uses no measured value. Against measurements, this study's HSE06 values (r²SCAN's at metals) were off on average by 0.32 eV (28.4%) in 55 shifts of atoms at interfaces or defects (with the right sign in 50 of the 51 of 0.3 eV or more), 0.33 eV (12.1%) in 16 shifts between layers (with the right sign in 16 of the 16 of 0.3 eV or more) and 0.42 eV (42% of a typical shift of 1 eV) in 38 lines counted from another element's or from a metal's Fermi level. Our marks are 25% with nine right signs in ten for each of the first two groups, and 0.5 eV for the third. By those, the first misses. Without GeO₂'s values, whose miss led us to change Ge's PAW file, the first group was 0.29 eV (26.6%) off, and the first misses. 49 more measured values have no calculated one. A measured peak's assignment to a bonding is itself often inferred, and some were measured on another shell, as Ga's and Ge's 3d. As a test of the frozen core, HSE06's shifts between gas molecules were set against all-electron ΔSCF in PySCF: C 1s was, on average over 6 shifts, 0.09 eV (2%) off, mostly too large. Each value is one atom's, in one small model, and atoms of one bonding differ by a few tenths of an eV in a glass. The core is frozen but for the hole."], "members": [{"member": "Pt(111), on the oxide's (010) face: C in place of O (built at O85), 1.3 Å outside the electrode's outer plane at interface 1: C249, added, with bonds to three Pt and two Hf", "note": "With the defect, C249 lies 1.4 Å from the site of O85, on which it was put.", "r²SCAN": 283.64, "LAK": 283.6, "PBEsol": 284.0}, {"member": "TaN(001), on the oxide's (001) face: C in place of O (built at O132), 2.2 Å into the monoclinic HfO₂(001) from the electrode's outer plane at interface 1: C311, added, with bonds to three Hf and one Ta", "r²SCAN": 281.72, "LAK": 281.68, "PBEsol": 282.08}, {"member": "TiN(001) with 3.7 more O per nm², on the oxide's (010) face: C in place of O (built at O126), 2.2 Å into the monoclinic HfO₂(010) from the electrode's outer plane at interface 1: C297, added, with bonds to three Hf and one Ti", "r²SCAN": 280.97, "LAK": 280.88, "PBEsol": 281.37}, {"member": "TiN(001) with 7.5 more O per nm², on the oxide's (010) face: C in place of O (built at O289), 1.0 Å outside the electrode's outer plane at interface 1: C305, added, with bonds to two Ti, one N and one O", "note": "With the defect, C305 lies 1.5 Å from the site of O289, on which it was put; 7 bonds beyond the defect's own atoms have formed or broken, so the changes include a rearrangement of the stack.", "r²SCAN": 284.83, "LAK": 284.78, "PBEsol": 285.0}, {"member": "TiN(001), on the oxide's (010) face: C in place of O (built at O126), 2.2 Å into the monoclinic HfO₂(010) from the electrode's outer plane at interface 1: C289, added, with bonds to three Hf and one Ti", "note": "With the defect, 19 bonds beyond the defect's own atoms have formed or broken, so the changes include a rearrangement of the stack.", "r²SCAN": 281.29, "LAK": 281.23, "PBEsol": 281.62}, {"member": "Ti₃AlC(001), on the oxide's (001) face: C in place of O (built at O105), 1.5 Å outside the electrode's outer plane at interface 1: C277, added, with bonds to two Hf, two Ti and one Al", "note": "With the defect, C277 lies 2.0 Å from the site of O105, on which it was put.", "r²SCAN": 282.24, "LAK": 282.17, "PBEsol": 282.59}, {"member": "W(110) with 5.6 more O per nm², on the oxide's (010) face: C in place of O (built at O79), 1.5 Å outside the electrode's outer plane at interface 1: C256, added, with bonds to three W and two Hf", "r²SCAN": 282.26, "LAK": 282.18, "PBEsol": 282.67}, {"member": "W(110), on the oxide's (010) face: C in place of O (built at O77), 1.4 Å outside the electrode's outer plane at interface 1: C244, added, with bonds to three W and two Hf", "note": "With the defect, C244 lies 2.5 Å from the site of O77, on which it was put.", "r²SCAN": 282.51, "LAK": 282.45, "PBEsol": 282.87}], "agreement": {"margin": 0.1, "all methods": {"on_each_member's_sign": {"agree": 8, "disagree": 0}, "on_each_pair's_order": {"agree": 27, "disagree": 0, "too_close_to_tell": 1}}, "LAK against r²SCAN": {"on_each_member's_sign": {"agree": 8, "disagree": 0}, "on_each_pair's_order": {"agree": 27, "disagree": 0, "too_close_to_tell": 1}, "mean_difference": -0.0613, "mean_absolute_difference_as_percent_of_the_mean_size": 0.0, "mean_absolute_difference_in_changes_between_members_as_percent_of_their_mean_size": 1.5}, "PBEsol against r²SCAN": {"on_each_member's_sign": {"agree": 8, "disagree": 0}, "on_each_pair's_order": {"agree": 27, "disagree": 0, "too_close_to_tell": 1}, "mean_difference": 0.342, "mean_absolute_difference_as_percent_of_the_mean_size": 0.1, "mean_absolute_difference_in_changes_between_members_as_percent_of_their_mean_size": 5.0}}}, {"quantity": "the change that the defect makes in an atom's Hf 4f binding energy, in eV", "methods_and_checks": ["XPS binding energies by ΔSCF in VASP 6.6.1, with plane waves to 420 eV and PAW potentials, in the meta-GGA r²SCAN, the meta-GGA LAK and the GGA PBEsol, each self-consistent. A binding energy is the total energy with one core electron taken from one atom, less the ground state's, with the atoms held. The valence electrons relax about the hole. The hole is spherical and has no spin, and the other core electrons are frozen, so there are no multiplets, spin–orbit splittings, satellites or widths. The structures were relaxed beforehand in our DFT code's r²SCAN. The runs have the one k-point (¼, ¼, 0), 0.2 eV of Gaussian smearing and no spin. The electron goes to the Fermi level, so the cell stays neutral. The hole's periodic images are removed by this study's own model of a Gaussian charge between grounded plates, with the oxide's calculated optical permittivity. The metal's electrons screen the hole, partly on its own atom, whose gain is counted in the bands within about 1 eV of the Fermi level. Holes are made only in the metal and within about 5.5 Å of it, since in so small a cell a further one and its images can pull the oxide's conduction band down to the Fermi level. The defect has the lowest form that a search found near its site, from starts that were built by rule or proposed by learned potentials. It's named as it was built, and its bonds show what it became. Only a few of the added and near atoms have a hole. Most near ones were picked for a bond to an added atom or for the largest change of their potential in our DFT code, so they aren't typical. The Fermi level sets its charge. Its own images are removed by that model too, with the static permittivity and a charge that is fitted to the far atoms' levels. Each binding energy is calculated as a difference from the same line in a gas. A shift uses no measured value. Against measurements, this study's HSE06 values (r²SCAN's at metals) were off on average by 0.32 eV (28.4%) in 55 shifts of atoms at interfaces or defects (with the right sign in 50 of the 51 of 0.3 eV or more), 0.33 eV (12.1%) in 16 shifts between layers (with the right sign in 16 of the 16 of 0.3 eV or more) and 0.42 eV (42% of a typical shift of 1 eV) in 38 lines counted from another element's or from a metal's Fermi level. Our marks are 25% with nine right signs in ten for each of the first two groups, and 0.5 eV for the third. By those, the first misses. Without GeO₂'s values, whose miss led us to change Ge's PAW file, the first group was 0.29 eV (26.6%) off, and the first misses. 49 more measured values have no calculated one. A measured peak's assignment to a bonding is itself often inferred, and some were measured on another shell, as Ga's and Ge's 3d. As a test of the frozen core, HSE06's shifts between gas molecules were set against all-electron ΔSCF in PySCF: Hf 4f was, on average over 3 shifts, 0.29 eV (21%) too large. Each value is one atom's, in one small model, and atoms of one bonding differ by a few tenths of an eV in a glass. The core is frozen but for the hole."], "members": [{"member": "Pt(111), on the oxide's (010) face: C in place of O (built at O85), 1.3 Å outside the electrode's outer plane at interface 1: Hf93, 3.6 Å from the defect's centre, with bonds to five O and two Pt", "note": "With the defect, C249 lies 1.4 Å from the site of O85, on which it was put.", "r²SCAN": 0.15, "LAK": 0.14, "PBEsol": 0.16}, {"member": "TaN(001), on the oxide's (001) face: C in place of O (built at O132), 2.2 Å into the monoclinic HfO₂(001) from the electrode's outer plane at interface 1: Hf142, bonded to the added C, with bonds to four O and one C", "note": "In r²SCAN, LAK and PBEsol the hole on Hf142 with the defect takes much of an electron from the metal, so its line is a well-screened state's, up to about 1 eV under the poorly screened one. In r²SCAN, LAK and PBEsol the hole on Hf142 in the clean stack takes much of an electron from the metal, so its line is a well-screened state's, up to about 1 eV under the poorly screened one.", "r²SCAN": -0.55, "LAK": -0.52, "PBEsol": -0.52}, {"member": "TiN(001) with 3.7 more O per nm², on the oxide's (010) face: C in place of O (built at O126), 2.2 Å into the monoclinic HfO₂(010) from the electrode's outer plane at interface 1: Hf134, bonded to the added C, with bonds to seven O and one C", "note": "In r²SCAN and LAK the hole on Hf134 in the clean stack takes much of an electron from the metal, so its line is a well-screened state's, up to about 1 eV under the poorly screened one.", "r²SCAN": -0.5, "LAK": -0.51, "PBEsol": -0.46}, {"member": "TiN(001) with 7.5 more O per nm², on the oxide's (010) face: C in place of O (built at O289), 1.0 Å outside the electrode's outer plane at interface 1: Hf132, 2.5 Å from the defect's centre, with bonds to six O", "note": "With the defect, C305 lies 1.5 Å from the site of O289, on which it was put; 7 bonds beyond the defect's own atoms have formed or broken, so the changes include a rearrangement of the stack.", "r²SCAN": 0.05, "LAK": 0.04, "PBEsol": 0.07}, {"member": "TiN(001), on the oxide's (010) face: C in place of O (built at O126), 2.2 Å into the monoclinic HfO₂(010) from the electrode's outer plane at interface 1: Hf134, bonded to the added C, with bonds to four O, one C and one N", "note": "With the defect, 19 bonds beyond the defect's own atoms have formed or broken, so the changes include a rearrangement of the stack. In r²SCAN, LAK and PBEsol the hole on Hf134 in the clean stack takes much of an electron from the metal, so its line is a well-screened state's, up to about 1 eV under the poorly screened one.", "r²SCAN": -1.0, "LAK": -1.01, "PBEsol": -0.92}, {"member": "Ti₃AlC(001), on the oxide's (001) face: C in place of O (built at O105), 1.5 Å outside the electrode's outer plane at interface 1: Hf115, bonded to the added C, with bonds to five O and one C", "note": "With the defect, C277 lies 2.0 Å from the site of O105, on which it was put. In r²SCAN, LAK and PBEsol the hole on Hf115 with the defect takes much of an electron from the metal, so its line is a well-screened state's, up to about 1 eV under the poorly screened one. In r²SCAN, LAK and PBEsol the hole on Hf115 in the clean stack takes much of an electron from the metal, so its line is a well-screened state's, up to about 1 eV under the poorly screened one.", "r²SCAN": -0.74, "LAK": -0.77, "PBEsol": -0.63}, {"member": "W(110) with 5.6 more O per nm², on the oxide's (010) face: C in place of O (built at O79), 1.5 Å outside the electrode's outer plane at interface 1: Hf88, bonded to the added C, with bonds to six O and one C", "note": "In PBEsol the hole on Hf88 with the defect takes much of an electron from the metal, so its line is a well-screened state's, up to about 1 eV under the poorly screened one. In r²SCAN, LAK and PBEsol the hole on Hf88 in the clean stack takes much of an electron from the metal, so its line is a well-screened state's, up to about 1 eV under the poorly screened one.", "r²SCAN": -0.55, "LAK": -0.54, "PBEsol": -0.5}, {"member": "W(110), on the oxide's (010) face: C in place of O (built at O77), 1.4 Å outside the electrode's outer plane at interface 1: Hf91, 4.3 Å from the defect's centre, with bonds to five O and one W", "note": "With the defect, C244 lies 2.5 Å from the site of O77, on which it was put. In r²SCAN, LAK and PBEsol the hole on Hf91 with the defect takes much of an electron from the metal, so its line is a well-screened state's, up to about 1 eV under the poorly screened one. In r²SCAN, LAK and PBEsol the hole on Hf91 in the clean stack takes much of an electron from the metal, so its line is a well-screened state's, up to about 1 eV under the poorly screened one.", "r²SCAN": -0.1, "LAK": -0.16, "PBEsol": 0.0}], "agreement": {"margin": 0.1, "all methods": {"on_each_member's_sign": {"agree": 6, "disagree": 0, "too_close_to_tell": 2}, "on_each_pair's_order": {"agree": 23, "disagree": 0, "too_close_to_tell": 5}}, "LAK against r²SCAN": {"on_each_member's_sign": {"agree": 6, "disagree": 0, "too_close_to_tell": 2}, "on_each_pair's_order": {"agree": 24, "disagree": 0, "too_close_to_tell": 4}, "mean_difference": -0.0112, "mean_absolute_difference_as_percent_of_the_mean_size": 4.7, "mean_absolute_difference_in_changes_between_members_as_percent_of_their_mean_size": 6.2}, "PBEsol against r²SCAN": {"on_each_member's_sign": {"agree": 6, "disagree": 0, "too_close_to_tell": 2}, "on_each_pair's_order": {"agree": 23, "disagree": 0, "too_close_to_tell": 5}, "mean_difference": 0.055, "mean_absolute_difference_as_percent_of_the_mean_size": 12.1, "mean_absolute_difference_in_changes_between_members_as_percent_of_their_mean_size": 9.4}}}, {"quantity": "the change that the defect makes in an atom's O 1s binding energy, in eV", "methods_and_checks": ["XPS binding energies by ΔSCF in VASP 6.6.1, with plane waves to 420 eV and PAW potentials, in the meta-GGA r²SCAN, the meta-GGA LAK and the GGA PBEsol, each self-consistent. A binding energy is the total energy with one core electron taken from one atom, less the ground state's, with the atoms held. The valence electrons relax about the hole. The hole is spherical and has no spin, and the other core electrons are frozen, so there are no multiplets, spin–orbit splittings, satellites or widths. The structures were relaxed beforehand in our DFT code's r²SCAN. The runs have the one k-point (¼, ¼, 0), 0.2 eV of Gaussian smearing and no spin. The electron goes to the Fermi level, so the cell stays neutral. The hole's periodic images are removed by this study's own model of a Gaussian charge between grounded plates, with the oxide's calculated optical permittivity. The metal's electrons screen the hole, partly on its own atom, whose gain is counted in the bands within about 1 eV of the Fermi level. Holes are made only in the metal and within about 5.5 Å of it, since in so small a cell a further one and its images can pull the oxide's conduction band down to the Fermi level. The defect has the lowest form that a search found near its site, from starts that were built by rule or proposed by learned potentials. It's named as it was built, and its bonds show what it became. Only a few of the added and near atoms have a hole. Most near ones were picked for a bond to an added atom or for the largest change of their potential in our DFT code, so they aren't typical. The Fermi level sets its charge. Its own images are removed by that model too, with the static permittivity and a charge that is fitted to the far atoms' levels. Each binding energy is calculated as a difference from the same line in a gas, and put on an absolute scale by the measured O 1s at 539.9 eV in H₂O (as given in Huang, J. Chem. Theory Comput., 20, 7990, 2024). A shift uses no measured value. Against measurements, this study's HSE06 values (r²SCAN's at metals) were off on average by 0.32 eV (28.4%) in 55 shifts of atoms at interfaces or defects (with the right sign in 50 of the 51 of 0.3 eV or more), 0.33 eV (12.1%) in 16 shifts between layers (with the right sign in 16 of the 16 of 0.3 eV or more) and 0.42 eV (42% of a typical shift of 1 eV) in 38 lines counted from another element's or from a metal's Fermi level. Our marks are 25% with nine right signs in ten for each of the first two groups, and 0.5 eV for the third. By those, the first misses. Without GeO₂'s values, whose miss led us to change Ge's PAW file, the first group was 0.29 eV (26.6%) off, and the first misses. 49 more measured values have no calculated one. A measured peak's assignment to a bonding is itself often inferred, and some were measured on another shell, as Ga's and Ge's 3d. Of the shifts in the first two groups, O's 12 were 0.50 eV (32.1%) off. As a test of the frozen core, HSE06's shifts between gas molecules were set against all-electron ΔSCF in PySCF: O 1s was, on average over 15 shifts, 0.02 eV (1%) off. Each value is one atom's, in one small model, and atoms of one bonding differ by a few tenths of an eV in a glass. The core is frozen but for the hole."], "members": [{"member": "Pt(111), on the oxide's (010) face: C in place of O (built at O85), 1.3 Å outside the electrode's outer plane at interface 1: O109, 3.7 Å from the defect's centre, with bonds to three Hf", "note": "With the defect, C249 lies 1.4 Å from the site of O85, on which it was put.", "r²SCAN": 0.3, "LAK": 0.32, "PBEsol": 0.26}, {"member": "TiN(001) with 3.7 more O per nm², on the oxide's (010) face: C in place of O (built at O126), 2.2 Å into the monoclinic HfO₂(010) from the electrode's outer plane at interface 1: O138, 2.7 Å from the defect's centre, with bonds to three Hf", "r²SCAN": -0.38, "LAK": -0.41, "PBEsol": -0.33}, {"member": "TiN(001), on the oxide's (010) face: C in place of O (built at O126), 2.2 Å into the monoclinic HfO₂(010) from the electrode's outer plane at interface 1: O146, 2.7 Å from the defect's centre, with bonds to two Hf and one Ti", "note": "With the defect, 19 bonds beyond the defect's own atoms have formed or broken, so the changes include a rearrangement of the stack.", "r²SCAN": -1.18, "LAK": -1.21, "PBEsol": -1.1}, {"member": "Ti₃AlC(001), on the oxide's (001) face: C in place of O (built at O105), 1.5 Å outside the electrode's outer plane at interface 1: O101, 3.2 Å from the defect's centre, with bonds to two Hf and one Ti", "note": "With the defect, C277 lies 2.0 Å from the site of O105, on which it was put.", "r²SCAN": -0.32, "LAK": -0.32, "PBEsol": -0.32}, {"member": "W(110) with 5.6 more O per nm², on the oxide's (010) face: C in place of O (built at O79), 1.5 Å outside the electrode's outer plane at interface 1: O77, 2.9 Å from the defect's centre, with bonds to three W and one Hf", "r²SCAN": 0.11, "LAK": 0.1, "PBEsol": 0.1}, {"member": "W(110), on the oxide's (010) face: C in place of O (built at O77), 1.4 Å outside the electrode's outer plane at interface 1: O105, 4.0 Å from the defect's centre, with bonds to three Hf", "note": "With the defect, C244 lies 2.5 Å from the site of O77, on which it was put.", "r²SCAN": -0.12, "LAK": -0.11, "PBEsol": -0.13}], "agreement": {"margin": 0.1, "all methods": {"on_each_member's_sign": {"agree": 5, "disagree": 0, "too_close_to_tell": 1}, "on_each_pair's_order": {"agree": 14, "disagree": 0, "too_close_to_tell": 1}}, "LAK against r²SCAN": {"on_each_member's_sign": {"agree": 5, "disagree": 0, "too_close_to_tell": 1}, "on_each_pair's_order": {"agree": 14, "disagree": 0, "too_close_to_tell": 1}, "mean_difference": -0.00667, "mean_absolute_difference_as_percent_of_the_mean_size": 4.1, "mean_absolute_difference_in_changes_between_members_as_percent_of_their_mean_size": 4.2}, "PBEsol against r²SCAN": {"on_each_member's_sign": {"agree": 5, "disagree": 0, "too_close_to_tell": 1}, "on_each_pair's_order": {"agree": 14, "disagree": 0, "too_close_to_tell": 1}, "mean_difference": 0.0117, "mean_absolute_difference_as_percent_of_the_mean_size": 7.9, "mean_absolute_difference_in_changes_between_members_as_percent_of_their_mean_size": 8.7}}}, {"quantity": "the change that the defect makes in an atom's N 1s binding energy, in eV", "methods_and_checks": ["XPS binding energies by ΔSCF in VASP 6.6.1, with plane waves to 420 eV and PAW potentials, in the meta-GGA r²SCAN, the meta-GGA LAK and the GGA PBEsol, each self-consistent. A binding energy is the total energy with one core electron taken from one atom, less the ground state's, with the atoms held. The valence electrons relax about the hole. The hole is spherical and has no spin, and the other core electrons are frozen, so there are no multiplets, spin–orbit splittings, satellites or widths. The structures were relaxed beforehand in our DFT code's r²SCAN. The runs have the one k-point (¼, ¼, 0), 0.2 eV of Gaussian smearing and no spin. The electron goes to the Fermi level, so the cell stays neutral. The hole's periodic images are removed by this study's own model of a Gaussian charge between grounded plates, with the oxide's calculated optical permittivity. The metal's electrons screen the hole, partly on its own atom, whose gain is counted in the bands within about 1 eV of the Fermi level. Holes are made only in the metal and within about 5.5 Å of it, since in so small a cell a further one and its images can pull the oxide's conduction band down to the Fermi level. The defect has the lowest form that a search found near its site, from starts that were built by rule or proposed by learned potentials. It's named as it was built, and its bonds show what it became. Only a few of the added and near atoms have a hole. Most near ones were picked for a bond to an added atom or for the largest change of their potential in our DFT code, so they aren't typical. The Fermi level sets its charge. Its own images are removed by that model too, with the static permittivity and a charge that is fitted to the far atoms' levels. Each binding energy is calculated as a difference from the same line in a gas, and put on an absolute scale by the measured N 1s at 405.56 eV in NH₃ (as given in Huang, J. Chem. Theory Comput., 20, 7990, 2024). A shift uses no measured value. Against measurements, this study's HSE06 values (r²SCAN's at metals) were off on average by 0.32 eV (28.4%) in 55 shifts of atoms at interfaces or defects (with the right sign in 50 of the 51 of 0.3 eV or more), 0.33 eV (12.1%) in 16 shifts between layers (with the right sign in 16 of the 16 of 0.3 eV or more) and 0.42 eV (42% of a typical shift of 1 eV) in 38 lines counted from another element's or from a metal's Fermi level. Our marks are 25% with nine right signs in ten for each of the first two groups, and 0.5 eV for the third. By those, the first misses. Without GeO₂'s values, whose miss led us to change Ge's PAW file, the first group was 0.29 eV (26.6%) off, and the first misses. 49 more measured values have no calculated one. A measured peak's assignment to a bonding is itself often inferred, and some were measured on another shell, as Ga's and Ge's 3d. As a test of the frozen core, HSE06's shifts between gas molecules were set against all-electron ΔSCF in PySCF: N 1s was, on average over 5 shifts, 0.07 eV (2%) off. Each value is one atom's, in one small model, and atoms of one bonding differ by a few tenths of an eV in a glass. The core is frozen but for the hole."], "members": [{"member": "TaN(001), on the oxide's (001) face: C in place of O (built at O132), 2.2 Å into the monoclinic HfO₂(001) from the electrode's outer plane at interface 1: N122, 3.2 Å from the defect's centre, with bonds to five Ta", "r²SCAN": -0.45, "LAK": -0.45, "PBEsol": -0.44}, {"member": "TiN(001) with 7.5 more O per nm², on the oxide's (010) face: C in place of O (built at O289), 1.0 Å outside the electrode's outer plane at interface 1: N97, bonded to the added C, with bonds to four Ti and one C", "note": "With the defect, C305 lies 1.5 Å from the site of O289, on which it was put; 7 bonds beyond the defect's own atoms have formed or broken, so the changes include a rearrangement of the stack.", "r²SCAN": 1.55, "LAK": 1.59, "PBEsol": 1.52}], "agreement": {"margin": 0.1, "all methods": {"on_each_member's_sign": {"agree": 2, "disagree": 0}, "on_each_pair's_order": {"agree": 1, "disagree": 0}}, "LAK against r²SCAN": {"on_each_member's_sign": {"agree": 2, "disagree": 0}, "on_each_pair's_order": {"agree": 1, "disagree": 0}, "mean_difference": 0.02, "mean_absolute_difference_as_percent_of_the_mean_size": 2.0, "mean_absolute_difference_in_changes_between_members_as_percent_of_their_mean_size": 2.0}, "PBEsol against r²SCAN": {"on_each_member's_sign": {"agree": 2, "disagree": 0}, "on_each_pair's_order": {"agree": 1, "disagree": 0}, "mean_difference": -0.01, "mean_absolute_difference_as_percent_of_the_mean_size": 2.0, "mean_absolute_difference_in_changes_between_members_as_percent_of_their_mean_size": 2.0}}}, {"quantity": "the change that the defect makes in an atom's Ti 2p binding energy, in eV", "methods_and_checks": ["XPS binding energies by ΔSCF in VASP 6.6.1, with plane waves to 420 eV and PAW potentials, in the meta-GGA r²SCAN, the meta-GGA LAK and the GGA PBEsol, each self-consistent. A binding energy is the total energy with one core electron taken from one atom, less the ground state's, with the atoms held. The valence electrons relax about the hole. The hole is spherical and has no spin, and the other core electrons are frozen, so there are no multiplets, spin–orbit splittings, satellites or widths. The structures were relaxed beforehand in our DFT code's r²SCAN. The runs have the one k-point (¼, ¼, 0), 0.2 eV of Gaussian smearing and no spin. The electron goes to the Fermi level, so the cell stays neutral. The hole's periodic images are removed by this study's own model of a Gaussian charge between grounded plates, with the oxide's calculated optical permittivity. The metal's electrons screen the hole, partly on its own atom, whose gain is counted in the bands within about 1 eV of the Fermi level. Holes are made only in the metal and within about 5.5 Å of it, since in so small a cell a further one and its images can pull the oxide's conduction band down to the Fermi level. The defect has the lowest form that a search found near its site, from starts that were built by rule or proposed by learned potentials. It's named as it was built, and its bonds show what it became. Only a few of the added and near atoms have a hole. Most near ones were picked for a bond to an added atom or for the largest change of their potential in our DFT code, so they aren't typical. The Fermi level sets its charge. Its own images are removed by that model too, with the static permittivity and a charge that is fitted to the far atoms' levels. Each binding energy is calculated as a difference from the same line in a gas, and put on an absolute scale by the measured Ti 2p₃/₂ at 465.4 eV in TiCl₄ (as given in Kahk, Faraday Discuss., 236, 364, 2022). A shift uses no measured value. Against measurements, this study's HSE06 values (r²SCAN's at metals) were off on average by 0.32 eV (28.4%) in 55 shifts of atoms at interfaces or defects (with the right sign in 50 of the 51 of 0.3 eV or more), 0.33 eV (12.1%) in 16 shifts between layers (with the right sign in 16 of the 16 of 0.3 eV or more) and 0.42 eV (42% of a typical shift of 1 eV) in 38 lines counted from another element's or from a metal's Fermi level. Our marks are 25% with nine right signs in ten for each of the first two groups, and 0.5 eV for the third. By those, the first misses. Without GeO₂'s values, whose miss led us to change Ge's PAW file, the first group was 0.29 eV (26.6%) off, and the first misses. 49 more measured values have no calculated one. A measured peak's assignment to a bonding is itself often inferred, and some were measured on another shell, as Ga's and Ge's 3d. As a test of the frozen core, HSE06's shifts between gas molecules were set against all-electron ΔSCF in PySCF: Ti 2p was, in one shift, 0.29 eV (7%) too large. Each value is one atom's, in one small model, and atoms of one bonding differ by a few tenths of an eV in a glass. The core is frozen but for the hole."], "members": [{"member": "TiN(001) with 3.7 more O per nm², on the oxide's (010) face: C in place of O (built at O126), 2.2 Å into the monoclinic HfO₂(010) from the electrode's outer plane at interface 1: Ti115, bonded to the added C, with bonds to five N and one C", "r²SCAN": -0.43, "LAK": -0.41, "PBEsol": -0.45}, {"member": "TiN(001) with 7.5 more O per nm², on the oxide's (010) face: C in place of O (built at O289), 1.0 Å outside the electrode's outer plane at interface 1: Ti115, bonded to the added C, with bonds to four N and one C", "note": "With the defect, C305 lies 1.5 Å from the site of O289, on which it was put; 7 bonds beyond the defect's own atoms have formed or broken, so the changes include a rearrangement of the stack.", "r²SCAN": -0.45, "LAK": -0.45, "PBEsol": -0.41}, {"member": "TiN(001), on the oxide's (010) face: C in place of O (built at O126), 2.2 Å into the monoclinic HfO₂(010) from the electrode's outer plane at interface 1: Ti105, bonded to the added C, with bonds to five N and one C", "note": "With the defect, 19 bonds beyond the defect's own atoms have formed or broken, so the changes include a rearrangement of the stack.", "r²SCAN": 0.21, "LAK": 0.25, "PBEsol": 0.14}, {"member": "Ti₃AlC(001), on the oxide's (001) face: C in place of O (built at O105), 1.5 Å outside the electrode's outer plane at interface 1: Ti95, bonded to the added C, with bonds to three Al, two C and one Hf", "note": "With the defect, C277 lies 2.0 Å from the site of O105, on which it was put.", "r²SCAN": -0.23, "LAK": -0.24, "PBEsol": -0.21}], "agreement": {"margin": 0.1, "all methods": {"on_each_member's_sign": {"agree": 4, "disagree": 0}, "on_each_pair's_order": {"agree": 5, "disagree": 0, "too_close_to_tell": 1}}, "LAK against r²SCAN": {"on_each_member's_sign": {"agree": 4, "disagree": 0}, "on_each_pair's_order": {"agree": 5, "disagree": 0, "too_close_to_tell": 1}, "mean_difference": 0.0125, "mean_absolute_difference_as_percent_of_the_mean_size": 5.3, "mean_absolute_difference_in_changes_between_members_as_percent_of_their_mean_size": 7.8}, "PBEsol against r²SCAN": {"on_each_member's_sign": {"agree": 4, "disagree": 0}, "on_each_pair's_order": {"agree": 5, "disagree": 0, "too_close_to_tell": 1}, "mean_difference": -0.0075, "mean_absolute_difference_as_percent_of_the_mean_size": 11.4, "mean_absolute_difference_in_changes_between_members_as_percent_of_their_mean_size": 17.0}}}, {"quantity": "the change that the defect makes in an atom's W 4f binding energy, in eV", "methods_and_checks": ["XPS binding energies by ΔSCF in VASP 6.6.1, with plane waves to 420 eV and PAW potentials, in the meta-GGA r²SCAN, the meta-GGA LAK and the GGA PBEsol, each self-consistent. A binding energy is the total energy with one core electron taken from one atom, less the ground state's, with the atoms held. The valence electrons relax about the hole. The hole is spherical and has no spin, and the other core electrons are frozen, so there are no multiplets, spin–orbit splittings, satellites or widths. The structures were relaxed beforehand in our DFT code's r²SCAN. The runs have the one k-point (¼, ¼, 0), 0.2 eV of Gaussian smearing and no spin. The electron goes to the Fermi level, so the cell stays neutral. The hole's periodic images are removed by this study's own model of a Gaussian charge between grounded plates, with the oxide's calculated optical permittivity. The metal's electrons screen the hole, partly on its own atom, whose gain is counted in the bands within about 1 eV of the Fermi level. Holes are made only in the metal and within about 5.5 Å of it, since in so small a cell a further one and its images can pull the oxide's conduction band down to the Fermi level. The defect has the lowest form that a search found near its site, from starts that were built by rule or proposed by learned potentials. It's named as it was built, and its bonds show what it became. Only a few of the added and near atoms have a hole. Most near ones were picked for a bond to an added atom or for the largest change of their potential in our DFT code, so they aren't typical. The Fermi level sets its charge. Its own images are removed by that model too, with the static permittivity and a charge that is fitted to the far atoms' levels. Each binding energy is calculated as a difference from the same line in a gas, and put on an absolute scale by the measured W 4f₇/₂ at 37.92 eV in W(CO)₆ (as given in Chen, Lawrence Berkeley Laboratory preprint LBL-11443, 1980). A shift uses no measured value. Against measurements, this study's HSE06 values (r²SCAN's at metals) were off on average by 0.32 eV (28.4%) in 55 shifts of atoms at interfaces or defects (with the right sign in 50 of the 51 of 0.3 eV or more), 0.33 eV (12.1%) in 16 shifts between layers (with the right sign in 16 of the 16 of 0.3 eV or more) and 0.42 eV (42% of a typical shift of 1 eV) in 38 lines counted from another element's or from a metal's Fermi level. Our marks are 25% with nine right signs in ten for each of the first two groups, and 0.5 eV for the third. By those, the first misses. Without GeO₂'s values, whose miss led us to change Ge's PAW file, the first group was 0.29 eV (26.6%) off, and the first misses. 49 more measured values have no calculated one. A measured peak's assignment to a bonding is itself often inferred, and some were measured on another shell, as Ga's and Ge's 3d. Of the shifts in the first two groups, W's 3 were 0.08 eV (22%) off, too small. As a test of the frozen core, HSE06's shifts between gas molecules were set against all-electron ΔSCF in PySCF: W 4f was, in one shift, 0.20 eV (5%) too large. Each value is one atom's, in one small model, and atoms of one bonding differ by a few tenths of an eV in a glass. The core is frozen but for the hole."], "members": [{"member": "W(110) with 5.6 more O per nm², on the oxide's (010) face: C in place of O (built at O79), 1.5 Å outside the electrode's outer plane at interface 1: W68, bonded to the added C, with bonds to nine W, one C and one O", "r²SCAN": -0.23, "LAK": -0.21, "PBEsol": -0.24}, {"member": "W(110), on the oxide's (010) face: C in place of O (built at O77), 1.4 Å outside the electrode's outer plane at interface 1: W61, 3.8 Å from the defect's centre, with bonds to ten W and one Hf", "note": "With the defect, C244 lies 2.5 Å from the site of O77, on which it was put.", "r²SCAN": -0.49, "LAK": -0.51, "PBEsol": -0.44}], "agreement": {"margin": 0.1, "all methods": {"on_each_member's_sign": {"agree": 2, "disagree": 0}, "on_each_pair's_order": {"agree": 1, "disagree": 0}}, "LAK against r²SCAN": {"on_each_member's_sign": {"agree": 2, "disagree": 0}, "on_each_pair's_order": {"agree": 1, "disagree": 0}, "mean_difference": 0.0, "mean_absolute_difference_as_percent_of_the_mean_size": 5.6, "mean_absolute_difference_in_changes_between_members_as_percent_of_their_mean_size": 15.4}, "PBEsol against r²SCAN": {"on_each_member's_sign": {"agree": 2, "disagree": 0}, "on_each_pair's_order": {"agree": 1, "disagree": 0}, "mean_difference": 0.02, "mean_absolute_difference_as_percent_of_the_mean_size": 8.3, "mean_absolute_difference_in_changes_between_members_as_percent_of_their_mean_size": 23.1}}}]}